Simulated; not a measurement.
{"formula": "RbCuHfTe2S", "space_group": "Cmcm", "property": "relaxed structure and formation energy", "method": {"name": "r²SCAN+rVV10", "program": "dft"}, "notes": ["A learned potential took the relaxation's first steps, and DFT finished it. No distortion of lower symmetry was looked for, except any that an order of spins or orbitals brings, so the crystal may be unstable against one.", "The values with spin–orbit coupling rest on a further run, with no atom moved. All the others leave it out.", "The hull is built from a list of measured and predicted phases of these elements, in the same method. Most of those were relaxed by a learned potential and then loosely by DFT, which in a few left the potential's cell as it was.", "In our tests the cohesive energies of 22 transition metals missed by 0.4 eV per atom on average, and a compound carries its elements' errors in proportion.", "Our list of phases has no other structure of this formula, so none was compared.", "Its two gaps alone don't show whether spin–orbit coupling has inverted the bands.", "r²SCAN+rVV10 puts Cu's and Ag's filled d levels too high, so such a compound's gap is typically 0.6 to 1.1 eV too narrow, and can close."], "caution": "Some of these results are doubtful; see the notes after them.", "structure": {"cell": {"a": 3.996, "b": 15.793, "c": 10.147}, "sites": [["Rb", "4c", 0, 0.2719, 0.25], ["Cu", "4c", 0, 0.5274, 0.25], ["Hf", "4a", 0, 0, 0], ["Te", "8f", 0, 0.3726, 0.55], ["S", "4c", 0, 0.9517, 0.25]], "relaxed_in": "r²SCAN+rVV10", "before_relaxation": {"source": "a calculated one from the Open Quantum Materials Database", "space_group": "Cmcm", "cell": {"a": 4.026, "b": 16.333, "c": 10.148}, "sites": [["Rb", "4c", 0, 0.267, 0.25], ["Cu", "4c", 0, 0.5287, 0.25], ["Hf", "4a", 0, 0, 0], ["Te", "8f", 0, 0.3753, 0.5462], ["S", "4c", 0, 0.9548, 0.25]]}}, "values": {"formation_energy_eV_per_atom": -1.073, "energy_above_hull_meV_per_atom": 29, "cohesive_energy_eV_per_atom": 4.36, "band_gap_eV": 0.17, "gap_is_direct": true, "least_direct_gap_eV": 0.17, "density_g_per_cm3": 6.38, "volume_Å3_per_atom": 26.68, "magnetic_order": "none", "formation_energy_with_spin_orbit_eV_per_atom": -1.067, "band_gap_with_spin_orbit_eV": 0.11, "least_direct_gap_with_spin_orbit_eV": 0.11, "dimensions_of_bonding": 3, "is_polar": false, "nearest_neighbours_Å": {"Cu–S": 2.33, "Cu–Te": 2.57, "Hf–S": 2.65, "Rb–Te": 3.43}, "neighbours": {"Rb": "6 Te (2 at 3.43 and 4 at 3.65 Å) and 2 S at 3.47 Å", "Cu": "2 S at 2.33 Å (118° apart), 2 Te at 2.57 Å and 4 Hf at 3.26 Å [CuS₂Te₂ tetrahedron, angles 104 to 118°]", "Hf": "2 S at 2.65 Å, 4 Te at 2.88 Å and 4 Cu at 3.26 Å [HfS₂Te₄ octahedron]", "Te": "1 Cu at 2.57 Å, 2 Hf at 2.88 Å and 3 Rb (1 at 3.43 and 2 at 3.65 Å)", "S": "2 Cu at 2.33 Å (118° apart), 2 Hf at 2.65 Å and 2 Rb at 3.47 Å"}, "shortest_distances_of_other_pairs_Å": {"Rb–Rb": 4.0, "Cu–Cu": 4.0, "Hf–Hf": 4.0}, "lowest_mixture_of_other_formulas": [{"formula": "RbCuHfTe3", "space_group": "P2_1/m", "share_of_atoms": 0.667, "formation_energy_eV_per_atom": -0.906, "structure_is_from": "OQMD"}, {"formula": "RbCuHfS3", "space_group": "Cmcm", "share_of_atoms": 0.333, "formation_energy_eV_per_atom": -1.493, "structure_is_from": "Alexandria"}], "energy_above_that_mixture_meV_per_atom": 29}, "notes_on_the_results": {"notes": ["With a gap as narrow as this crystal's, r²SCAN+rVV10 can put the wrong valley lowest, as it does in Ge.", "Through its 2 Te and 2 S, Cu shares edges with 4 Hf, and corners with 2 Cu (Cu–S–Cu 118°). Through its 4 Te and 2 S, Hf shares edges with 4 Cu and 2 Hf, and corners with 2 Hf (Hf–S–Hf 147°). That count leaves out Rb.", "The formation energy is relative to bcc Rb, fcc Cu, hcp Hf, trigonal Te and orthorhombic S₈.", "No moments survive from a start with parallel spins.", "The band gap is direct, at Γ."], "on_the_method": {"known_error": "On compounds with a large volume per atom in our tests, it missed measured formation enthalpies by 0.06 eV per atom and volumes by 1.7% on average. Its competing phases and elements may have used any of our builds. Put on one zero, their energies agreed within 0.13 meV per atom in nine of ten, but about one magnetic run in fifty ended in another state."}}, "run_times": {"relaxation_and_ground_state": ["The learned potential PET-MAD, first guess at the structure, which DFT may not use (12 atoms): 15 s on 4 vCPUs (AMD EPYC).", "r²SCAN+rVV10 single point, 6 runs (12 atoms): from 18 s (40 k-points, light settings) to 39 s (160 k-points) on 4 vCPUs (Intel Xeon), summing to 2.5 min.", "r²SCAN+rVV10 relaxation (12 atoms, 81 k-points, 7 steps): 22 s on 16 vCPUs (Intel Xeon).", "r²SCAN+rVV10 single point with band energies (12 atoms, 80 k-points, bands at 99 k-points): 27 s on 16 vCPUs (Intel Xeon).", "r²SCAN+rVV10 single point with band energies (12 atoms, 80 k-points, bands at 8 k-points): 27 s on 4 vCPUs (Intel Xeon).", "r²SCAN+rVV10+SOC single point with band energies, 2 runs (12 atoms, 40 k-points): 24 s (with a search for the band edges over many further k-points) and 26 s (bands at 9 k-points) on 16 vCPUs (Intel Xeon).", "Together these used 39 vCPU-minutes."]}}